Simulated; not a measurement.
{"formula": "Hf3IrSi3", "space_group": "C2/m", "property": "electric field gradients and quadrupole couplings", "method": {"name": "r²SCAN", "program": "dft", "known_error": "These runs use's own PAW data, which differ from the ground state's."}, "notes": ["The gradients are for atoms at rest. Vzz is the tensor's principal value of largest size. A coupling is the size of eQVzz/h, for the isotope's tabulated quadrupole moment Q (Stone, IAEA, INDC(NDS)-0833, 2021). A site's number counts its element's sites in the structure's order.", "Spin–orbit coupling is left out, which can move the gradients at and beside Hf and Ir. In our tests it moved some heavy elements' by next to nothing, and Bi's in Bi₂Se₃ by over half."], "caution": "Some of these results are doubtful; see the notes after them.", "structure": {"cell": {"a": 10.009, "b": 3.908, "c": 12.693, "beta": 110.49}, "sites": [["Hf", "4i", 0.0142, 0, 0.3729], ["Hf", "4i", 0.1076, 0, 0.9205], ["Hf", "4i", 0.2433, 0, 0.2234], ["Ir", "4i", 0.263, 0, 0.592], ["Si", "4i", 0.3763, 0, 0.4506], ["Si", "4i", 0.3852, 0, 0.926], ["Si", "4i", 0.4688, 0, 0.7672]], "relaxed_in": "r²SCAN", "starting_structure": "a calculated one from the Alexandria database"}, "values": {"sites": {"Hf1": {"Vzz_1e21_V_per_m2": -8.14, "asymmetry": 0.06, "isotope": "177Hf", "quadrupole_coupling_size_MHz": 663, "highest_NQR_line_MHz": 142}, "Hf2": {"Vzz_1e21_V_per_m2": -8.1, "asymmetry": 0.88, "isotope": "177Hf", "quadrupole_coupling_size_MHz": 660, "highest_NQR_line_MHz": 130}, "Hf3": {"Vzz_1e21_V_per_m2": -8.32, "asymmetry": 0.48, "isotope": "177Hf", "quadrupole_coupling_size_MHz": 678, "highest_NQR_line_MHz": 142}, "Ir": {"Vzz_1e21_V_per_m2": 13.7, "asymmetry": 0.72, "Vzz_axis": "at 85° to its shortest bond (to Si)", "isotope": "191Ir", "quadrupole_coupling_size_MHz": 271, "highest_NQR_line_MHz": 147}, "Si1": {"Vzz_1e21_V_per_m2": -1.59, "asymmetry": 0.99}, "Si2": {"Vzz_1e21_V_per_m2": -1.62, "asymmetry": 0.89}, "Si3": {"Vzz_1e21_V_per_m2": 2.52, "asymmetry": 0.4}}}, "ground_state": {"method": "r²SCAN", "program": "dft", "energy_above_hull_meV_per_atom": 44, "magnetic_order": "none"}, "notes_on_the_results": {"notes": ["By Löwdin's projections in the DFT code, Ir's d orbitals hold 8.09 electrons, and dxy + dx²−y² − (dxz + dyz)/2 − dz² is +0.05, with z along the axis of Vzz. These counts move charge from anions to cations, so they compare only between sites with like neighbours, and to about 0.03 electron. A positive imbalance makes Vzz more positive, but uneven p orbitals, which aren't counted, often outweigh it.", "The gradient at Ir is less sure than the known error says.", "At Hf1, Hf2, Hf3, Si1, Si2 and Si3, a coarser mesh of k-points may change the gradient by up to a quarter, or by 0.04 × 10²¹ V/m² where it is small.", "Where the asymmetry is near 1, Vzz's sign and axis say little.", "The remaining notes are on the crystal's structure and ground state.", "Another structure of this formula, one built by analogy with a form of Sc₃IrSi₃, in space group Pnma, lies 28 meV per atom below the crystal."]}, "run_times": {"this_property": ["r²SCAN single point with electric field gradients (14 atoms, 864 k-points): 39 s on 16 vCPUs (Intel Xeon).", "r²SCAN single point with electric field gradients on a coarser k-mesh as a check (14 atoms, 432 k-points): 1.9 min on 4 vCPUs (Intel Xeon).", "r²SCAN single point (14 atoms, 432 k-points): 47 s on 16 vCPUs (Intel Xeon).", "Together these used 31 vCPU-minutes."]}}